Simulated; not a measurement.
{"formula": "RbAs", "space_group": "P2_12_12_1", "property": "electric field gradients and quadrupole couplings", "method": {"name": "r²SCAN+rVV10", "program": "dft", "known_error": "In our tests on 74 crystals, 83 quadrupole couplings of various elements lay typically 10% from the measured ones, and within 25% four times in five, though small ones can be far off."}, "notes": ["The gradients are for atoms at rest. Vzz is the tensor's principal value of largest size. A coupling is the size of eQVzz/h, for the isotope's tabulated quadrupole moment Q (Stone, IAEA, INDC(NDS)-0833, 2021). A site's number counts its element's sites in the structure's order."], "caution": "Some of these results are doubtful; see the notes after them.", "structure": {"cell": {"a": 6.56, "b": 6.88, "c": 11.98}, "sites": [["Rb", "4a", 0.0959, 0.1122, 0.4153], ["Rb", "4a", 0.1723, 0.3378, 0.78], ["As", "4a", 0.0913, 0.5727, 0.5286], ["As", "4a", 0.1738, 0.1811, 0.1086]], "relaxed_in": "r²SCAN+rVV10", "starting_structure": "a measured one from the Crystallography Open Database"}, "values": {"sites": {"Rb1": {"Vzz_1e21_V_per_m2": -3.64, "asymmetry": 0.56, "isotope": "87Rb", "quadrupole_coupling_size_MHz": 11.7, "highest_NQR_line_MHz": 6.18}, "Rb2": {"Vzz_1e21_V_per_m2": -4.79, "asymmetry": 0.86, "isotope": "87Rb", "quadrupole_coupling_size_MHz": 15.5, "highest_NQR_line_MHz": 8.64}, "As1": {"Vzz_1e21_V_per_m2": -29.3, "asymmetry": 0.57, "Vzz_axis": "at 86° to its shortest bond (to As)", "isotope": "75As", "quadrupole_coupling_size_MHz": 221, "highest_NQR_line_MHz": 116}, "As2": {"Vzz_1e21_V_per_m2": -27.9, "asymmetry": 0.51, "Vzz_axis": "at 84° to its shortest bond (to As)", "isotope": "75As", "quadrupole_coupling_size_MHz": 210, "highest_NQR_line_MHz": 109}}}, "ground_state": {"method": "r²SCAN+rVV10", "program": "dft", "energy_above_hull_meV_per_atom": 0, "magnetic_order": "none"}, "notes_on_the_results": {"notes": ["By Löwdin's projections, As1's p orbital along the axis of Vzz holds 1.71 electrons, and the two across it 1.11 each on average; As2's p orbital along the axis of Vzz holds 1.69 electrons, and the two across it 1.10 each on average. These counts move charge from anions to cations, so they compare only between sites with like neighbours, and to about 0.03 electron. In our tests such counts followed large changes of a gradient, but not always those of about 10%.", "Where the asymmetry is near 1, Vzz's sign and axis say little.", "The remaining notes are on the crystal's structure and ground state.", "At its size, the gap in r²SCAN+rVV10 is typically 20 to 40% too narrow, by our tests, and can be under half the real one."]}, "run_times": {"this_property": ["r²SCAN+rVV10 single point with electric field gradients (16 atoms, 72 k-points): 18 s on 16 vCPUs (AMD EPYC).", "r²SCAN+rVV10 single point (16 atoms, 72 k-points): 21 s on 16 vCPUs (AMD EPYC).", "Together these used 10 vCPU-minutes."]}}